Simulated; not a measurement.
{"formula": "AgCoCl4", "space_group": "P2/c", "property": "orbital make-up of the electronic states", "method": {"name": "r²SCAN+U+rVV10 (U = 2.3 eV on Co), with Löwdin's projections of the states", "program": "our DFT code", "known_error": "In our tests on eleven compounds of Cr to Ni, VASP's U, which acts on other orbitals than our DFT code's, gave the d states 1 to 9 points more of the valence edge, in one made the lowest empty state another band's, and moved the d states' centre up by up to 0.4 eV and the anion's p down by up to 0.6 in the five where those were compared, while another choice of orbitals often changes a share by 10 to 60% of itself."}, "notes": ["Our DFT code projects the states on free atoms' orbitals, made orthogonal by Löwdin's method, and our own script averages over energy, so counts and shares are approximate.", "A shell's centre is the mean energy of the middle 80% of its filled states, over all its element's atoms, and its marks are the means around their 10% and 90% points. Its count includes its share of the bonds, so a formally empty shell has one too.", "Energies are from the valence-band top, and states are counted down to −12 eV, or −17 for Cl 3p. A shell may have gaps between its marks, so its centre is a mean and needn't be a level. Weight in a distant band can pull a mark far out, and the centre too.", "The U lowers the filled states of the shell that it acts on and raises the empty ones, so these figures depend on its size.", "The shares of the highest filled and the lowest empty state are means over any states that are degenerate with them. Those within 0.3 eV can differ, since a flatter band nearby can outweigh that state.", "The rest of the states lies in shells that aren't named, such as most elements' outer s, or in no orbital, as between the atoms. Most metals' empty p shells aren't projected on, so their neighbours' counts and shares take in part of that weight.", "The remaining notes are on the crystal's structure and ground state.", "r²SCAN+U+rVV10 can choose the wrong magnetic order, or give one to a crystal that really has none.", "With a U, an order of the d orbitals can distort a crystal far more than it really does."], "caution": "The crystal's structure or ground state is in some doubt; see the notes after the results.", "values": {"filled_shells": {"Ag 4d": {"electrons_per_atom": 9.5, "centre_eV": -3.3, "lower_mark_eV": -4.8, "upper_mark_eV": -1.3}, "Co 3d": {"electrons_per_atom": 7.2, "centre_eV": -3.5, "lower_mark_eV": -5.4, "upper_mark_eV": -1.1}, "Cl 3p": {"electrons_per_atom": 5.5, "centre_eV": -2.65, "lower_mark_eV": -4.8, "upper_mark_eV": -0.8}}, "shares_within_0.3_eV_of_the_valence_band_top_percent": {"Cl 3p": 70, "Ag 4d": 27, "Co 3d": 1, "the rest": 1}, "shares_within_0.3_eV_of_the_conduction_band_bottom_percent": {"Cl 3p": 62, "Ag 4d": 34, "Co 3d": 2, "the rest": 2}, "shares_of_the_highest_filled_state_percent": {"Cl 3p": 71, "Ag 4d": 28, "the rest": 1}, "shares_of_the_lowest_empty_state_percent": {"Cl 3p": 57, "Ag 4d": 36, "Co 3d": 5, "the rest": 2}}, "structure": {"cell": {"a": 6.033, "b": 3.672, "c": 12.725, "beta": 108.53}, "sites": [["Ag", "2a", 0, 0, 0], ["Co", "2e", 0, 0.4333, 0.25], ["Cl", "4g", 0.2296, 0.069, 0.8674], ["Cl", "4g", 0.252, 0.4142, 0.1367]], "relaxed_in": "r²SCAN+U+rVV10 (U = 2.3 eV on Co)", "starting_structure": "a calculated one from the Alexandria database"}, "ground_state": {"method": "r²SCAN+U+rVV10", "program": "our DFT code", "energy_above_hull_meV_per_atom": 16, "magnetic_order": "antiferromagnetic"}, "notes_on_the_results": {"notes": ["The remaining notes are on the crystal's structure and ground state.", "The crystal's relaxation began in space group P-42c with 12 atoms in the primitive cell, and didn't keep that symmetry.", "The electrons with a U may settle in several states, and this is the lowest that a search found in this cell.", "The crystal has moments on Ag, which has no U, and in our tests on such compounds the gap in r²SCAN+U+rVV10 was typically a third of HSE06's."]}, "run_times": {"this_property": ["Our DFT code, r²SCAN+U+rVV10 single point with density of states (24 atoms, 72 k-points, 375-point k-mesh for the density of states, spin-polarised): 2.3 min on 16 vCPUs (Intel Xeon)."]}}